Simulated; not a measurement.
{"formula": "Cr2IrC", "space_group": "P6_3/mmc", "property": "optical response and colour of a metal", "method": {"name": "r²SCAN", "program": "dft", "known_error": "In our tests on 21 metals, its reflectance near 633 nm missed the measured one by 4 percentage points in the median, but by 19 to 28 in copper, TiN and AuAl₂, and in an earlier test by 38 in VN."}, "notes": ["The spectrum is that of independent particles, without local fields or spin–orbit coupling. The free electrons' damping isn't calculated, but taken as 0.1 eV. The transitions between bands are smeared by 0.1 eV, and their lifetimes, which would smooth peaks and dips, are left out.", "A reflectance is a flat surface's at normal incidence, and the colour is that of its mirror reflection in daylight. They and ε are means over polarisations. The film is free-standing and has that mean ε, and the sunlight is AM1.5G. The sphere is far smaller than the wavelength, and a value for a range is a mean over photon energy.", "These are the figures of the magnetic order that is given, and can change much with that order. The plasma energy and colour can be far off if the moments are false. Its magnetic order, with its orbitals, has less symmetry than the structure, and so adds to any difference between polarisations. Domains, or warmth, would average that part out.", "The lowest plasmon is taken as the first energy at which ε₁ rises through zero with an ε₂ under 2, or under 5 if that zero is sharp. The strongest peak of energy loss can lie far higher. Over 8 eV ε₁ often grazes zero, so the plasmon can be many eV wide, and another zero could have counted. Its energy hasn't been tested against measurement.", "The remaining notes are on the crystal's structure and ground state.", "r²SCAN puts the magnetic metals Cr, Fe and Co too low in energy beside many of their compounds, so one that has been made can seem unstable, most of all where that element is among its competing phases.", "r²SCAN can give a metal moments that are too large, or that the real one lacks, and can choose the wrong order."], "caution": "The crystal's structure or ground state is in some doubt; see the notes after the results.", "values": {"unscreened_plasma_energy_of_free_electrons_eV": 3.71, "polarisation_of_plasmon_and_onset": "across c", "lowest_plasmon_eV": 11.71, "interband_onset_eV": null, "reflectance_percent": {"450 nm": 66, "550 nm": 66, "633 nm": 64, "650 nm": 64}, "permittivity_at_633_nm": {"ε1": -2.4, "ε2": 37}, "interband_ε2": {"0.5 eV": 106, "0.75 eV": 83, "1 eV": 61, "1.25 eV": 47, "1.5 eV": 43, "2 eV": 37, "3 eV": 18, "5 eV": 9.5}, "plasmonic_quality_−ε1/ε2_at_633_nm": 0.07, "colour_CIELAB": {"L*": 85, "a*": -1, "b*": -1, "C*": 1}, "sunlight_absorbed_by_an_opaque_piece_percent": 33, "daylight_through_a_10_nm_film_percent": 11, "width_of_hyperbolic_range_eV": null, "absorption_of_a_small_sphere_in_water_um2_per_um3": {"400 to 700 nm": 9.4, "700 to 1350 nm": 3.1}, "mean_interband_ε2_from_800_to_2500_nm": 65}, "structure": {"cell": {"a": 2.791, "c": 13.106}, "sites": [["Cr", "4f", "1/3", "2/3", 0.588], ["Ir", "2c", "1/3", "2/3", 0.25], ["C", "2a", 0, 0, 0]], "relaxed_in": "r²SCAN", "starting_structure": "a calculated one, made by putting other elements into a structure from the Materials Project or the Crystallography Open Database and relaxing it with the learned potential PET-OMat"}, "ground_state": {"method": "r²SCAN", "program": "dft", "energy_above_hull_meV_per_atom": 63, "magnetic_order": "antiferromagnetic"}, "notes_on_the_results": {"notes": ["The free electrons' plasma energy is 3.71 eV (4.2 across c and 2.6 along c). The plasmon is given for light polarised across c, where the crystal conducts best. That polarisation's ε₁ first rises through zero at 1.28 eV, but with an ε₂ of 43 that is too damped to count as a plasmon. The lowest zero that is sharp, or has little loss, is the plasmon at 11.71 eV.", "For light polarised across c, the ε₂ of the transitions between bands is already over 1 at 0.3 eV, the lowest energy that is looked at, so no onset is given. A clear window, in which it stays under 1 just above the plasmon, is looked for only where the plasmon lies under 5 eV.", "At 633 nm, by axis, ε is −2.5 + 38i across c and −2.2 + 36i along c. Depending on the polarisation, the reflectance runs from 61 to 67%, a contrast of 6 points.", "The absorption of a small sphere of it in water has no strong, clear peak between 0.5 and 5 eV, but rises to 56 μm² per μm³ by 5 eV. The sphere's plasmon needs ε₁ near −3.5 and a small ε₂.", "From 0.3 eV, the lowest energy that is looked at, to 0.84 eV, ε₁ is negative for one polarisation and positive for another, and that is the widest of several such stretches. But to count as hyperbolic it has to be larger in size than ε₂ in both, and no such range is 0.05 eV wide. Within that stretch it comes nearest at 0.56 eV, where ε is −30 + 101i across c and 27 + 112i along c.", "The order of its spins splits polarisations that the structure makes alike, so its contrast between polarisations and any hyperbolic range may owe something to that order, and aren't given as values.", "The remaining notes are on the crystal's structure and ground state.", "In its magnetic order, a distortion shifts atoms by up to 0.04 Å, which is averaged out in the structure that is given."]}, "run_times": {"this_property": ["r²SCAN single point with independent-particle optics (16 atoms, 504 k-points, 252-point k-mesh for the optics, 221 bands, k·p interpolation between the k-points, spin-polarised): 1.9 min on 16 vCPUs (AMD EPYC)."]}}